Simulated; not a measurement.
{"formula": "Ta2NbMo5", "space_group": "I4/mmm", "property": "relaxed structure and formation energy", "method": {"name": "r²SCAN", "program": "dft", "known_error": "On alloys and other crystals with few anions or none in our tests, it missed measured formation enthalpies by 0.05 eV per atom and volumes by 1.5% on average. Its competing phases and elements may have used any of our builds. Put on one zero, their energies agreed within 0.13 meV per atom in nine of ten, but about one magnetic run in fifty ended in another state."}, "notes": ["A learned potential took the relaxation's first steps, and DFT finished it. No distortion of lower symmetry was looked for, except any that an order of spins or orbitals brings, so the crystal may be unstable against one.", "The values with spin–orbit coupling rest on a further run, with no atom moved. All the others leave it out.", "The hull is built from a list of measured and predicted phases of these elements, in the same method. Most of those were relaxed by a learned potential and then loosely by DFT, which in a few left the potential's cell as it was.", "In our tests the cohesive energies of 22 transition metals missed by 0.4 eV per atom on average, and a compound carries its elements' errors in proportion.", "The states at the Fermi level are averaged over about 0.1 eV.", "A label such as Mo1 counts that element's sites, in the structure's order.", "The formation energy is relative to bcc Ta, bcc Nb and bcc Mo.", "Our list of phases has no other structure of this formula, so none was compared."], "structure": {"cell": {"a": 4.527, "c": 12.791}, "sites": [["Ta", "4e", 0, 0, 0.2495], ["Nb", "2a", 0, 0, 0], ["Mo", "2b", 0, 0, 0.5], ["Mo", "8g", 0, 0.5, 0.1234]], "relaxed_in": "r²SCAN", "before_relaxation": {"source": "a calculated one from the Alexandria database", "space_group": "I4/mmm", "cell": {"a": 4.545, "c": 12.863}, "sites": [["Ta", "4e", 0, 0, 0.2498], ["Nb", "2a", 0, 0, 0], ["Mo", "2b", 0, 0, 0.5], ["Mo", "8g", 0, 0.5, 0.1236]]}}, "values": {"formation_energy_eV_per_atom": -0.155, "energy_above_hull_meV_per_atom": 16, "cohesive_energy_eV_per_atom": 6.47, "band_gap_eV": 0.0, "states_at_fermi_level_per_eV_per_atom": 0.5, "unenhanced_sommerfeld_coefficient_mJ_per_K2_per_mol_of_atoms": 1.19, "density_g_per_cm3": 11.84, "volume_Å3_per_atom": 16.38, "magnetic_order": "none", "formation_energy_with_spin_orbit_eV_per_atom": -0.158, "band_gap_with_spin_orbit_eV": 0.0, "states_at_fermi_level_with_spin_orbit_per_eV_per_atom": 0.51, "dimensions_of_bonding": 3, "is_polar": false, "nearest_neighbours_Å": {"Mo–Mo": 2.76, "Nb–Mo": 2.76, "Ta–Mo": 2.78}, "neighbours": {"Ta": "9 Mo (4 at 2.78, 4 at 2.79 and 1 at 3.20 Å), 1 Nb at 3.19 Å and 4 Ta at 3.20 Å", "Nb": "12 Mo (8 at 2.76 and 4 at 3.20 Å) and 2 Ta at 3.19 Å", "Mo1": "8 Mo at 2.76 Å, 4 Nb at 3.20 Å and 2 Ta at 3.20 Å", "Mo2": "2 Nb at 2.76 Å, 8 Mo (2 at 2.76 and 6 at 3.16 to 3.24 Å) and 4 Ta (2 at 2.78 and 2 at 2.79 Å)"}, "lowest_mixture_of_other_formulas": [{"formula": "TaMo2", "space_group": "I4/mmm", "share_of_atoms": 0.562, "formation_energy_eV_per_atom": -0.182, "structure_is_from": "OQMD"}, {"formula": "Nb4Mo5", "space_group": "P-3m1", "share_of_atoms": 0.281, "formation_energy_eV_per_atom": -0.133, "structure_is_by_analogy": true}, {"formula": "Ta2Mo3", "space_group": "I4/mmm", "share_of_atoms": 0.156, "formation_energy_eV_per_atom": -0.199, "structure_is_from": "Alexandria"}], "energy_above_that_mixture_meV_per_atom": 16}, "notes_on_the_results": {"notes": ["The relaxed crystal is itself among the listed phases, one from Alexandria.", "No lower state came from starting with parallel spins."]}, "run_times": {"relaxation_and_ground_state": ["The learned potential PET-MAD, first guess at the structure, which DFT may not use (8 atoms): 12 s on 4 vCPUs (AMD EPYC).", "r²SCAN single point, 5 runs (8 atoms): from 7 s (243 k-points, light settings) to 15 s (800 k-points) on 4 vCPUs (AMD EPYC), summing to 51 s.", "r²SCAN relaxation (8 atoms, 256 k-points, 6 steps): 15 s on 4 vCPUs (AMD EPYC).", "r²SCAN relaxation (8 atoms, 800 k-points, 4 steps): 12 s on 16 vCPUs (AMD EPYC).", "r²SCAN single point with band energies (8 atoms, 400 k-points, bands at 153 k-points): 19 s on 4 vCPUs (AMD EPYC).", "r²SCAN single point with density of states (8 atoms, 147 k-points, 1,176-point k-mesh for the density of states): 14 s on 4 vCPUs (AMD EPYC).", "r²SCAN+SOC single point with density of states (8 atoms, 147 k-points, 1,176-point k-mesh for the density of states): 18 s on 16 vCPUs (AMD EPYC).", "Together these used 15 vCPU-minutes."]}}